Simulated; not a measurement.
{"formula": "Cu3Al14S24", "space_group": "Cm", "property": "relaxed structure and formation energy", "method": {"name": "r²SCAN", "program": "dft", "known_error": "On compounds other than oxides and halides in our tests, it missed measured formation enthalpies by 0.06 eV per atom and volumes by 1.6% on average. Its competing phases and elements may have used any of our builds. Put on one zero, their energies agreed within 0.13 meV per atom in nine of ten, but about one magnetic run in fifty ended in another state."}, "notes": ["A learned potential took the relaxation's first steps, and DFT finished it. No distortion of lower symmetry was looked for, except any that an order of spins or orbitals brings, so the crystal may be unstable against one.", "The hull is built from a list of measured and predicted phases of these elements, in the same method. Most of those were relaxed by a learned potential and then loosely by DFT, which in a few left the potential's cell as it was.", "In our tests the cohesive energies of 22 transition metals missed by 0.4 eV per atom on average, and a compound carries its elements' errors in proportion.", "The states at the Fermi level are averaged over about 0.1 eV.", "A label such as Cu1 counts that element's sites, in the structure's order.", "The formation energy is relative to fcc Cu, fcc Al and orthorhombic S₈.", "Our list of phases has no other structure of this formula, so none was compared.", "The relaxed crystal is itself among the listed phases, one from the Materials Project.", "r²SCAN can give a metal moments that are too large, or that the real one lacks, and can choose the wrong order."], "structure": {"cell": {"a": 12.093, "b": 7.053, "c": 17.252, "beta": 90.33}, "sites": [["Cu", "2a", 0, 0, 0], ["Cu", "2a", 0.3276, 0, 0.3386], ["Cu", "2a", 0.665, 0, 0.6762], ["Al", "2a", 0.1715, 0, 0.5501], ["Al", "2a", 0.3211, 0, 0.0858], ["Al", "2a", 0.337, 0, 0.7132], ["Al", "2a", 0.6561, 0, 0.0386], ["Al", "2a", 0.6607, 0, 0.4211], ["Al", "2a", 0.833, 0, 0.2147], ["Al", "2a", 0.9902, 0, 0.7554], ["Al", "2a", 0.9945, 0, 0.3732], ["Al", "4b", 0.0719, 0.2393, 0.2139], ["Al", "4b", 0.2489, 0.254, 0.8802], ["Al", "4b", 0.4096, 0.2393, 0.549], ["S", "2a", 0.1512, 0, 0.2929], ["S", "2a", 0.1747, 0, 0.7978], ["S", "2a", 0.3289, 0, 0.9572], ["S", "2a", 0.3296, 0, 0.4704], ["S", "2a", 0.4907, 0, 0.6264], ["S", "2a", 0.5014, 0, 0.1319], ["S", "2a", 0.659, 0, 0.2885], ["S", "2a", 0.6757, 0, 0.8024], ["S", "2a", 0.82, 0, 0.9627], ["S", "2a", 0.8393, 0, 0.4654], ["S", "2a", 0.9918, 0, 0.1352], ["S", "2a", 0.9971, 0, 0.6203], ["S", "4b", 0.0738, 0.2327, 0.4652], ["S", "4b", 0.089, 0.2574, 0.9598], ["S", "4b", 0.236, 0.2684, 0.1332], ["S", "4b", 0.2526, 0.2343, 0.6288], ["S", "4b", 0.4119, 0.2343, 0.7994], ["S", "4b", 0.4142, 0.2641, 0.2937]], "relaxed_in": "r²SCAN", "before_relaxation": {"source": "a calculated one from the Materials Project", "space_group": "Cm", "cell": {"a": 12.157, "b": 7.055, "c": 17.357, "beta": 90.09}, "sites": [["Cu", "2a", 0, 0, 0], ["Cu", "2a", 0.3306, 0, 0.3355], ["Cu", "2a", 0.6636, 0, 0.6712], ["Al", "2a", 0.1713, 0, 0.5461], ["Al", "2a", 0.3284, 0, 0.0824], ["Al", "2a", 0.3331, 0, 0.7091], ["Al", "2a", 0.6614, 0, 0.0366], ["Al", "2a", 0.6635, 0, 0.4183], ["Al", "2a", 0.8375, 0, 0.2119], ["Al", "2a", 0.9911, 0, 0.7532], ["Al", "2a", 0.9971, 0, 0.3708], ["Al", "4b", 0.0768, 0.2392, 0.2119], ["Al", "4b", 0.2445, 0.2583, 0.8777], ["Al", "4b", 0.41, 0.2389, 0.546], ["S", "2a", 0.1545, 0, 0.2912], ["S", "2a", 0.1742, 0, 0.7959], ["S", "2a", 0.329, 0, 0.9535], ["S", "2a", 0.3304, 0, 0.4671], ["S", "2a", 0.4886, 0, 0.6236], ["S", "2a", 0.5079, 0, 0.1304], ["S", "2a", 0.6636, 0, 0.2858], ["S", "2a", 0.6665, 0, 0.7993], ["S", "2a", 0.821, 0, 0.9588], ["S", "2a", 0.8416, 0, 0.4627], ["S", "2a", 0.9967, 0, 0.1339], ["S", "2a", 0.9976, 0, 0.6171], ["S", "4b", 0.0748, 0.2334, 0.4626], ["S", "4b", 0.086, 0.2624, 0.9581], ["S", "4b", 0.2415, 0.268, 0.1309], ["S", "4b", 0.2513, 0.2351, 0.6245], ["S", "4b", 0.4076, 0.2356, 0.7953], ["S", "4b", 0.4184, 0.2639, 0.2913]]}}, "values": {"formation_energy_eV_per_atom": -1.073, "energy_above_hull_meV_per_atom": 56, "cohesive_energy_eV_per_atom": 4.31, "band_gap_eV": 0.0, "states_at_fermi_level_per_eV_per_atom": 0.21, "unenhanced_sommerfeld_coefficient_mJ_per_K2_per_mol_of_atoms": 0.49, "density_g_per_cm3": 3.02, "volume_Å3_per_atom": 17.94, "magnetic_order": "antiferromagnetic", "kind_of_order_is_decided_in_this_method": true, "net_moment_μB_per_formula_unit": 0.0, "dimensions_of_bonding": 3, "is_polar": true, "nearest_neighbours_Å": {"Cu–S": 2.18, "Al–S": 2.22}, "neighbours": {"Cu1, Cu2 and Cu3": "4 S at 2.18 to 2.34 Å [CuS₄ tetrahedron, angles 104 to 115°]", "Al1, Al3, Al4, Al6, Al8, Al9, Al10 and Al11": "6 S at 2.33 to 2.50 Å [AlS₆ octahedron, angles 82 to 97°]", "Al2, Al5 and Al7": "4 S at 2.22 to 2.34 Å [AlS₄ tetrahedron, angles 106 to 114°]", "S1, S4, S5, S9, S11, S16 and S18": "1 Cu at 2.27 to 2.34 Å and 3 Al at 2.35 to 2.42 Å", "S2, S6, S7, S10, S12, S13 and S15": "4 Al at 2.29 to 2.50 Å", "S3 and S17": "3 Al at 2.22 to 2.43 Å", "S8 and S14": "1 Cu at 2.18 to 2.22 Å and 2 Al at 2.33 to 2.38 Å"}, "shortest_distances_of_other_pairs_Å": {"Al–Al": 3.34}, "lowest_mixture_of_other_formulas": [{"formula": "CuAl5S8", "space_group": "F-43m", "share_of_atoms": 0.939, "formation_energy_eV_per_atom": -1.177, "structure_is_from": "the Materials Project"}, {"formula": "S", "share_of_atoms": 0.037}, {"formula": "CuAlS2", "space_group": "I-42d", "share_of_atoms": 0.024, "formation_energy_eV_per_atom": -0.971, "structure_is_from": "the Materials Project"}], "energy_above_that_mixture_meV_per_atom": 56}, "notes_on_the_results": {"notes": ["Through its 4 S, Cu1 shares corners with 10 Al. Through its 4 S, Cu2 shares corners with 12 Al. Through its 4 S, Cu3 shares corners with 11 Al. Through its 4 to 6 S, each Al shares edges with 0 to 6 Al, and corners with 0 to 3 Cu and 3 to 12 Al (Al–S–Al 118 to 125°).", "Its Fermi level lies about 0.6 eV below a gap of about 1.5 eV, with 6 holes between them for every 82 atoms."]}, "run_times": {"relaxation_and_ground_state": ["The learned potential PET-MAD, first guess at the structure, which DFT may not use (41 atoms): 14 s on 4 vCPUs (AMD EPYC).", "r²SCAN single point, 18 runs: from 17 s (41 atoms, 42 k-points, light settings) to 3.6 min (82 atoms, 36 k-points, spin-polarised, light settings) on 16 vCPUs (AMD EPYC), summing to 23 min.", "r²SCAN relaxation, 2 runs (spin-polarised, 5 steps): 96 s (41 atoms, 54 k-points) and 3.4 min (82 atoms, 60 k-points) on 16 vCPUs (AMD EPYC).", "r²SCAN single point with band energies (82 atoms, 60 k-points, bands at 68 k-points, spin-polarised): 7.6 min on 16 vCPUs (AMD EPYC).", "Together these used 9.4 vCPU-hours."]}}